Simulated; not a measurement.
{"formula": "Cs9Tl4O3", "space_group": "I23", "property": "plasma frequency and Fermi velocity", "method": {"name": "r²SCAN", "program": "The DFT code and BoltzTraP2 26.3.1", "known_error": "In our tests on 28 metals, its plasma frequencies missed the measured ones by 13% in the median and were mostly too high, most of all in the magnets Fe and FeSn, at 1.7 and 2.6 times the measured."}, "notes": ["BoltzTraP2 interpolated the bands from 35 irreducible k-points. The sums over the Fermi surface are at 300 K, without spin–orbit coupling. The plasma frequency is Drude's, unscreened. All electrons are taken to have one mean free path λ, which isn't calculated. Correlations that make electrons heavier are left out.", "These are the figures of the magnetic order that is given, and can change much with that order.", "The remaining notes are on the crystal's structure and ground state.", "The ground state's band edges weren't searched for again with spin–orbit coupling, so its gap with that may be too wide. The ground state's two gaps alone don't show whether spin–orbit coupling has inverted the bands.", "r²SCAN can give a metal moments that are too large, or that the real one lacks, and can choose the wrong order."], "caution": "The crystal's structure or ground state is in some doubt; see the notes after the results.", "values": {"plasma_frequency_eV": 0.49, "rms_fermi_velocity_1e5_m_per_s": 0.93, "resistivity_times_mean_free_path_1e-16_ohm_m2": 202, "spin_polarisation_of_current_percent": 100}, "structure": {"cell": {"a": 13.523}, "sites": [["Cs", "12d", 0.365, 0, 0], ["Cs", "24f", 0.0465, 0.2849, 0.3302], ["Tl", "8c", 0.0876, 0.0876, 0.0876], ["Tl", "8c", 0.3644, 0.3644, 0.3644], ["O", "12e", 0.1683, 0.5, 0]], "relaxed_in": "r²SCAN", "starting_structure": "a measured one from the Crystallography Open Database"}, "ground_state": {"method": "r²SCAN", "program": "dft", "energy_above_hull_meV_per_atom": 12, "magnetic_order": "ferromagnetic", "kind_of_order_is_decided_in_this_method": false}, "notes_on_the_results": {"notes": ["The mean plasma frequency is 0.49 eV for the majority spin and 0.01 eV for the minority spin, which add in squares. In these sums the two spins have 0.41 and 0.00 states per eV and atom. With one relaxation time, the current's spin polarisation is 100%, in favour of the majority spin.", "The remaining notes are on the crystal's structure and ground state.", "The ground state's Fermi level lies about 0.5 eV below a gap of about 0.3 eV, with 4 holes between them for every 32 atoms.", "The moments vanish in a run with spin–orbit coupling, so the magnetic order that is given may exist only without it."]}, "run_times": {"this_property": ["r²SCAN single point with band energies, 5 runs (32 atoms, 5×5×5 k-mesh, spin-polarised): from 55 s (bands at 8 k-points) to 7.7 min (bands at 320 k-points) on 16 vCPUs (AMD EPYC), summing to 19 min.", "BoltzTraP2, band interpolation and Boltzmann transport, 3 runs (32 atoms, 12 bands): from 2 s (8 irreducible k-points) to 3 s (18 irreducible k-points) on 4 vCPUs (AMD EPYC), summing to 7 s.", "Together these used 5.1 vCPU-hours."]}}